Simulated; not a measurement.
{"formula": "KBe2F5", "space_group": "C2", "property": "Bader charges", "method": {"name": "r²SCAN, with Bader's analysis of the density", "program": "our DFT code", "known_error": "In our tests on over 100 crystals, our DFT code's and VASP's mean charges of an element differed by 0.01 e in the median, and by about 0.3 e at most, in perchlorates, where our DFT code's match a calculation with all the electrons."}, "notes": ["A Bader charge is not an oxidation state: in a salt it's usually smaller, and in an alloy it also counts how the atoms share the space.", "Our own script averages the atoms' charges, and gives any maximum of the density on a bond between two like atoms of a non-metal or metalloid to those atoms.", "The remaining notes are on the crystal's structure and ground state.", "The gap of a halide in r²SCAN is typically 25 to 35% too narrow, by our tests."], "structure": {"cell": {"a": 8.025, "b": 4.394, "c": 5.893, "beta": 95.03}, "sites": [["K", "2a", 0, 0, 0], ["Be", "4c", 0.1655, 0.5732, 0.5943], ["F", "2b", 0, 0.7405, 0.5], ["F", "4c", 0.1612, 0.4733, 0.8347], ["F", "4c", 0.1891, 0.3076, 0.4234]], "relaxed_in": "r²SCAN", "starting_structure": "a calculated one from the Alexandria database"}, "values": {"mean_charges_e": {"K": 0.92, "Be": 1.78, "F": -0.9}, "mean_basin_volumes_Å3": {"K": 20.3, "Be": 1.3, "F": 16.1}}, "ground_state": {"method": "r²SCAN", "program": "our DFT code", "energy_above_hull_meV_per_atom": 0, "magnetic_order": "none"}, "run_times": {"this_property": ["Our DFT code, r²SCAN single point with Bader charges (8 atoms, 400 k-points): 29 s on 4 vCPUs (Intel Xeon)."]}}